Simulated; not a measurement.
{"material": "amorphous Hf₅₅Si₂₆Al₁₉ oxide", "nominal_atomic_percent": {"Al": 6.54, "Hf": 18.93, "O": 65.58, "Si": 8.95}, "how_its_cells_were_made": "The learned potential PET-MAD-S 1.6 cooled 6 melts of about 101 atoms (starting temperature 3900 to 4400 K) at 86 to 98 K/ps, with its pressure corrected to DFT's, to 45% of their starting temperature, and then to 300 K in a few ps. VASP, in r²SCAN+rVV10 without spin, then relaxed each glass's atoms and volume at 0 K. Springs kept the hot anions from pairing. So fast a quench leaves more disorder than a real glass has, and the composition may really crystallise or unmix.", "cells": 6, "density": {"method": "The volume that VASP's r²SCAN+rVV10 gave after the learned potential's quench.", "known_error": "It was 4% from the measured density (root mean square) in 45 oxide glasses and dense films.", "g_per_cm3": 6.42}, "thermal_conductivity": {"method": "Calculated by the harmonic theory of Allen and Feldman, in r²SCAN+rVV10 without spin, by our plane-wave PAW DFT code. That relaxed each cell's atoms again at its volume, to 0.003 eV/Å, and found its force constants by perturbation theory, at 500 eV and Γ. They were interpolated to 4×4×4 wavevectors, with the long-ranged forces of the Born charges. A mode's diffusivity sums its couplings to the others by the heat flux, and we gave that sum's delta function a Gaussian's standard deviation of 1.2 to 1.3 meV, which is four spacings of the lower half of the modes. The modes have Bose–Einstein statistics, and the structure is frozen at every temperature. Anharmonicity, the long free paths of sound waves, any electrons' heat and a film's interfaces are left out.", "known_error": "It usually reads low, and it failed its check on films. For about 55 bulk oxide glasses at room temperature, it gave a median 0.8 of the measured value, and 0.65 to 1.1 for eight in ten. About a quarter of those were measured as diffusivities, which we multiplied by our own heat capacities. For 19 oxide and nitride films the median was 0.8 too, but that range was 0.5 to 1.6, and it predicted the changes between one laboratory's films no better than assuming none. In–Zn and In–Ga–Zn oxides read 0.45 to 0.75, and no oxide of Hf or Zr could be checked. Other temperatures are nearly unchecked, and the cold values can be much lower still, as Si₃N₄'s was at 100 K.", "numerical_tests": "In tests on three to fourteen oxide cells each, other k-points, a higher cutoff or HSE06 moved the value at 300 K by under 2%. Twice the atoms moved Al₂O₃'s by 2%, and SiO₂'s by −1 ± 8%. VASP's force constants, with our own sum, agreed within 3% in two cells.", "cautions": ["Some of these results are doubtful; see the notes after them."], "at_300_k_w_per_m_k": 0.713, "its_standard_error_over_the_cells": 0.02, "by_cell_at_300_k_w_per_m_k": {"1": 0.662, "2": 0.741, "3": 0.682, "4": 0.704, "5": 0.721, "6": 0.768}, "thermal_diffusivity_at_300_k_mm2_per_s": 0.312, "by_temperature_w_per_m_k": {"100 K": 0.347, "150 K": 0.48, "200 K": 0.581, "250 K": 0.657, "300 K": 0.713, "400 K": 0.787, "500 K": 0.83, "600 K": 0.857}, "notes_on_the_results": {"cautions": ["In cells 1 and 6, some interpolated modes away from Γ are imaginary, and are left out."]}}, "minimum_thermal_conductivity": {"method": "Cahill and Pohl's formula, for comparison, with the speeds of sound from Voigt's averages of VASP's r²SCAN+rVV10 elastic constants. For those a learned potential proposed how the ions follow a strain.", "known_error": "For about 75 oxides and nitrides, the value at 300 K was a median 1.0 times the measured one, and 0.7 to 1.6 for eight in ten. Such cells' Young's moduli average about a fifth under the measured ones, so the speeds are probably a tenth low.", "longitudinal_and_transverse_speeds_km_per_s": [4.9, 2.6], "at_300_k_w_per_m_k": 0.93, "at_high_temperature_w_per_m_k": 1.0}, "thermodynamics": {"method": "Our harmonic sums over the same r²SCAN+rVV10 modes of our DFT code, at constant volume.", "known_error": "They weren't checked against measurements. They leave out anharmonicity, expansion, the glass transition and the configurational entropy.", "heat_capacity_j_per_g_k": {"100 K": 0.139, "150 K": 0.211, "200 K": 0.271, "250 K": 0.319, "300 K": 0.356, "400 K": 0.407, "500 K": 0.438, "600 K": 0.458}, "vibrational_entropy_at_300_k_j_per_k_and_mole_of_atoms": 17.5, "zero_point_energy_mev_per_atom": 81.4}, "vibrations": {"method": "Our sums over the same harmonic r²SCAN+rVV10 modes and Allen–Feldman diffusivities of our DFT code, with the cells pooled. A participation ratio is 1 where all atoms share a mode's energy equally.", "known_error": "They weren't checked against measurements. In four cells of various glasses, VASP's wavenumbers agreed within about 5 cm⁻¹ (root mean square). So small a cell describes the lowest band poorly, and overstates a localised mode's participation ratio.", "columns": ["per cent of the modes", "their mean diffusivity in mm²/s", "per cent of the conductivity at 300 K", "their mean participation ratio at Γ", "per cent of the infrared intensity at Γ, by the Born charges of every cell"], "by_wavenumber_per_cm": {"0 to 100": [8.1, 0.572, 21.1, 0.19, 0.5], "100 to 200": [15.9, 0.348, 24.5, 0.29, 3.2], "200 to 300": [13.5, 0.284, 15.8, 0.37, 8.0], "300 to 400": [13.4, 0.271, 13.4, 0.37, 12.7], "400 to 500": [12.1, 0.258, 10.0, 0.35, 14.6], "500 to 600": [10.9, 0.24, 7.1, 0.3, 15.8], "600 to 700": [7.5, 0.253, 4.2, 0.25, 10.8], "700 to 800": [5.7, 0.214, 2.1, 0.19, 7.9], "800 to 900": [4.1, 0.124, 0.7, 0.1, 6.4], "900 to 1000": [4.9, 0.118, 0.6, 0.1, 9.1], "1000 to 1100": [3.3, 0.167, 0.4, 0.08, 9.2], "1100 to 1200": [0.6, 0.143, 0.1, 0.03, 1.8]}}, "dielectric_response": {"method": "Perturbation theory in r²SCAN+rVV10 by our DFT code, on a shifted 2×2×2 mesh, with the ions' part from the harmonic modes at Γ. One soft mode can dominate that part in a cell, so these are medians over every cell.", "known_error": "These weren't themselves checked against measurements. In 356 oxide cells both constants were a median 2% above those of a method in VASP, whose static constant erred by about 25% against measured oxides. That one was 1.6 to 1.8 times too high for five of nine films with much La or Zr, and only 0.4 to 0.6 of the four highest measured constants, those of Nb₂O₅, SrTa₂O₆, LaLuO₃ and a bismuth borate.", "electronic_dielectric_constant": 3.44, "static_dielectric_constant": 11.7, "mean_born_charges_e": {"Al": 2.95, "Hf": 4.69, "O": -2.12, "Si": 3.45}}, "run_times": ["r²SCAN+rVV10 relaxation, perturbation theory with a field and Allen–Feldman sums in our DFT code, 6 runs (99 to 104 atoms): 602 to 734 s each on 16 vCPUs (AMD EPYC)."]}